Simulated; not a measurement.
{"formula": "Bi3MgZn2O8", "space_group": "P-1", "property": "a calculation that gave no result", "of": {"calculation": "the phonons' Boltzmann equation", "settings": {"functional": "r2SCAN", "temperature": 300, "grain": 100}}, "method": {"name": "the phonons' Boltzmann equation, for the crystal as relaxed in r²SCAN", "program": "dft"}, "notes": ["The remaining notes are on the crystal's structure and ground state.", "Without a U, r²SCAN can turn an insulating oxide or halide with moments into a metal.", "r²SCAN can give a metal moments that are too large, or that the real one lacks, and can choose the wrong order."], "caution": "The crystal's structure or ground state is in some doubt; see the notes after the results.", "structure": {"cell": {"a": 5.295, "b": 6.393, "c": 6.637, "alpha": 100.73, "beta": 112.01, "gamma": 91.09}, "sites": [["Bi", "1a", 0, 0, 0], ["Bi", "2i", 0.2912, 0.6856, 0.5717], ["Mg", "1c", 0, 0.5, 0], ["Zn", "2i", 0.3809, 0.2423, 0.8349], ["O", "2i", 0.1342, 0.4554, 0.71], ["O", "2i", 0.1677, 0.9511, 0.7309], ["O", "2i", 0.2666, 0.7705, 0.1733], ["O", "2i", 0.3004, 0.2943, 0.1138]], "relaxed_in": "r²SCAN", "starting_structure": "a calculated one from the Materials Project"}, "ground_state": {"method": "r²SCAN", "program": "dft", "energy_above_hull_meV_per_atom": 78, "magnetic_order": "ferromagnetic", "kind_of_order_is_decided_in_this_method": false}, "notes_on_the_results": {"notes": ["The conductivity isn't settled, since in 1 of the first 2 pairs of displaced supercells the electrons settled with other magnetic moments than the crystal's at rest. The supercells have other k-points and another smearing than the ground state, which can change a metal's moments too.", "The remaining notes are on the crystal's structure and ground state.", "The magnetic order is undecided, since no order with opposed spins was tried.", "The ground state's Fermi level lies about 0.7 eV above a gap of about 0.3 eV, with 1 electron between them for every 14 atoms, and about 0.7 eV below a gap of about 1.3 eV, with 1 hole between them for every 14 atoms.", "By the formula's charges, its Bi has a partly filled s shell, so in the real crystal those ions may split into two valences, and have no moments. In our tests the lowest forms of BaBiO₃, SrBiO₃ and BiO₂ had two Bi sites and no moments."]}, "run_times": {"this_calculation": ["Drawing of randomly displaced supercells: 2 s on 4 vCPUs (AMD EPYC).", "r²SCAN single point, 4 runs (spin-polarised): from 44 s (42 atoms, 3×3×3 k-mesh) to 2.4 min (70 atoms, 16 k-points) on 16 vCPUs (AMD EPYC), summing to 5.7 min.", "Together these used 92 vCPU-minutes."]}}